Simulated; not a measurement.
{"formula": "C4H5ON2Br", "space_group": "P-1", "property": "band gap under pressure", "method": {"name": "r²SCAN+rVV10, from cells of slightly less and more volume with the shape and atoms relaxed, at 0 K", "program": "dft", "known_error": "In our tests of r²SCAN on nine mostly stiff crystals without moments, the gap's dE/d ln V was on average 1.0 eV from the measured one and its dE/dP 7 meV per GPa, though a soft crystal's error per GPa can be many times that."}, "notes": ["Its molecules, chains or layers are only weakly bound to one another, so the modulus, and any slope per GPa, is rough.", "The remaining notes are on the crystal's structure and ground state.", "In a crystal of molecules, the gap in r²SCAN+rVV10 was typically 35 to 45% narrower than by G₀W₀ in our tests."], "values": {"gap_slope_with_pressure_meV_per_GPa": -198, "gap_slope_with_log_volume_eV": 2.31, "least_direct_gap_slope_with_log_volume_eV": 2.31, "hydrostatic_bulk_modulus_GPa": 11.6}, "structure": {"cell": {"a": 6.25, "b": 7.079, "c": 7.188, "alpha": 93.84, "beta": 99.32, "gamma": 116.56}, "sites": [["C", "2i", 0.0406, 0.1065, 0.2551], ["C", "2i", 0.1399, 0.0988, 0.7867], ["C", "2i", 0.2514, 0.0984, 0.3548], ["C", "2i", 0.3993, 0.1951, 0.8845], ["H", "2i", 0.4169, 0.1499, 1.0264], ["H", "2i", 0.3887, 0.7662, 0.5117], ["H", "2i", 0.4843, 0.3686, 0.8982], ["H", "2i", 0.5017, 0.1407, 0.8045], ["H", "2i", 0.5183, 0.4034, 0.3791], ["O", "2i", 0.0503, 0.2272, 0.7189], ["N", "2i", 0.201, 0.8979, 0.3695], ["N", "2i", 0.4724, 0.2663, 0.4338], ["Br", "2i", 0.014, 0.3511, 0.2064]], "relaxed_in": "r²SCAN+rVV10", "starting_structure": "a measured one from the Crystallography Open Database"}, "ground_state": {"method": "r²SCAN+rVV10", "program": "dft", "energy_above_hull_meV_per_atom": 396, "band_gap_eV": 4.1, "magnetic_order": "none"}, "notes_on_the_results": {"notes": ["With 2% less and more volume (steps of 0.02 in ln V), and the shape and atoms relaxed, the pressure changes by +0.25 and −0.21 GPa, which is a bulk modulus of 11.6 GPa. Each 1% of volume changes a by 0.04%, b by 0.22% and c by 0.55%, and the angles too.", "The r²SCAN+rVV10 gap changes by −48 meV when squeezed and by +45 meV when stretched, so dE/d ln V is 2.31 eV and dE/dP is −198.4 meV per GPa.", "The gap stays direct, so the least direct gap has nearly the same slope.", "The remaining notes are on the crystal's structure and ground state.", "Its volume ends 8% smaller than in the measured structure from which it began. The calculation leaves out thermal and zero-point expansion."]}, "run_times": {"this_property": ["r²SCAN+rVV10 relaxation in a fixed cell, 11 runs (26 atoms, 168 k-points): from 9 s (1 step) to 47 s (10 steps) on 16 vCPUs (AMD EPYC), summing to 4.7 min.", "r²SCAN+rVV10 single point with band energies, 3 runs (26 atoms, 48 k-points): from 6 s (bands at 68 k-points) to 9 s (bands at 66 k-points) on 16 vCPUs (AMD EPYC), summing to 22 s.", "Together these used 81 vCPU-minutes."]}}